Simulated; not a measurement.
{"formula": "Mn5Si4O14", "space_group": "P-1", "property": "altermagnetism and spin splitting", "method": {"name": "r²SCAN+U (U = 1.7 eV on Mn)", "program": "dft", "known_error": "Its classing of a given order agreed with a second analysis for all 137 antiferromagnets in our tests, so it is as sure as the calculated order and structure."}, "notes": ["These values belong to the calculated collinear order, which may well not be the real one, and another order would have others.", "The remaining notes are on the crystal's structure and ground state.", "r²SCAN+U can choose the wrong magnetic order, or give one to a crystal that really has none."], "caution": "The crystal's structure or ground state is in some doubt; see the notes after the results.", "structure": {"cell": {"a": 5.659, "b": 7.583, "c": 8.034, "alpha": 64.32, "beta": 85.19, "gamma": 70.54}, "sites": [["Mn", "1a", 0, 0, 0], ["Mn", "2i", 0.0925, 0.5647, 0.7914], ["Mn", "2i", 0.3441, 0.5664, 0.2969], ["Si", "2i", 0.2464, 0.2295, 0.6246], ["Si", "2i", 0.5058, 0.7838, 0.8553], ["O", "2i", 0.0102, 0.1904, 0.7517], ["O", "2i", 0.1672, 0.3256, 0.4071], ["O", "2i", 0.1993, 0.3338, 0.0589], ["O", "2i", 0.3264, 0.8166, 0.0193], ["O", "2i", 0.3223, 0.4098, 0.6447], ["O", "2i", 0.3999, 0.6549, 0.7827], ["O", "2i", 0.4814, 0.0153, 0.6952]], "relaxed_in": "r²SCAN+U (U = 1.7 eV on Mn)", "starting_structure": "a calculated one from the Materials Project"}, "values": {"is_altermagnet": false, "largest_spin_moment_within_a_sphere_μB": 4.13}, "ground_state": {"method": "r²SCAN+U", "program": "dft", "energy_above_hull_meV_per_atom": 64, "magnetic_order": "antiferromagnetic", "kind_of_order_is_decided_in_this_method": false}, "notes_on_the_results": {"notes": ["In the calculated order, spins are parallel out to 3.16 Å, and opposed in all of the Mn2–Mn3 pairs at 3.18 Å and in none of the Mn2–Mn2 pairs at 3.25 Å. An element's sites are numbered as they come in the structure. The real crystal's pattern can be another.", "It isn't an altermagnet, since a translation takes one spin's atoms to the other's, which makes the two spins' bands the same at every k-point. None of the orders that were searched is one.", "The remaining notes are on the crystal's structure and ground state.", "The crystal's relaxation moved far from the starting structure.", "The magnetic order is undecided, since the lowest states are too close to rank with confidence.", "The crystal comes out as a metal with its U, which suits insulators: a U favours moments, and an order of charges or orbitals that would open a gap can be missed."]}}